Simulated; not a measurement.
{"formula": "Ir8In", "space_group": "I4/mmm", "property": "relaxed structure and formation energy", "method": {"name": "r²SCAN", "program": "dft", "known_error": "On alloys and other crystals with few anions or none in our tests, it missed measured formation enthalpies by 0.05 eV per atom and volumes by 1.5% on average. Its competing phases and elements may have used any of our builds. Put on one zero, their energies agreed within 0.13 meV per atom in nine of ten, but about one magnetic run in fifty ended in another state."}, "notes": ["A learned potential took the relaxation's first steps, and DFT finished it. No distortion of lower symmetry was looked for, except any that an order of spins or orbitals brings, so the crystal may be unstable against one.", "The values with spin–orbit coupling rest on a further run, with no atom moved. All the others leave it out.", "The hull is built from a list of measured and predicted phases of these elements, in the same method. Most of those were relaxed by a learned potential and then loosely by DFT, which in a few left the potential's cell as it was.", "In our tests the cohesive energies of 22 transition metals missed by 0.4 eV per atom on average, and a compound carries its elements' errors in proportion.", "The states at the Fermi level are averaged over about 0.1 eV.", "A label such as Ir1 counts that element's sites, in the structure's order.", "The formation energy is relative to fcc Ir and tetragonal In.", "Our list of phases has no other structure of this formula, so none was compared."], "values": {"formation_energy_eV_per_atom": 0.074, "energy_above_hull_meV_per_atom": 121, "cohesive_energy_eV_per_atom": 6.53, "band_gap_eV": 0.0, "states_at_fermi_level_per_eV_per_atom": 1.11, "unenhanced_sommerfeld_coefficient_mJ_per_K2_per_mol_of_atoms": 2.61, "density_g_per_cm3": 20.59, "volume_Å3_per_atom": 14.81, "magnetic_order": "none", "formation_energy_with_spin_orbit_eV_per_atom": 0.064, "band_gap_with_spin_orbit_eV": 0.0, "states_at_fermi_level_with_spin_orbit_per_eV_per_atom": 1.04, "dimensions_of_bonding": 3, "is_polar": false, "nearest_neighbours_Å": {"Ir–Ir": 2.63, "Ir–In": 2.77}, "neighbours": {"Ir1": "10 Ir at 2.63 to 2.89 Å and 2 In at 2.82 Å [cuboctahedron]", "Ir2": "11 Ir at 2.69 to 2.77 Å and 1 In at 2.77 Å [cuboctahedron]", "In": "12 Ir (4 at 2.77 and 8 at 2.82 Å) [cuboctahedron]"}, "shortest_distances_of_other_pairs_Å": {"In–In": 3.9}, "lowest_mixture_of_other_formulas": [{"formula": "Ir", "share_of_atoms": 0.833}, {"formula": "IrIn2", "space_group": "Fm-3m", "share_of_atoms": 0.167, "formation_energy_eV_per_atom": -0.282, "structure_is_from": "Alexandria"}], "energy_above_that_mixture_meV_per_atom": 121}, "structure": {"cell": {"a": 8.27, "c": 3.898}, "sites": [["Ir", "8h", 0.3253, 0.3253, 0], ["Ir", "8i", 0.3355, 0, 0], ["In", "2a", 0, 0, 0]], "relaxed_in": "r²SCAN", "before_relaxation": {"source": "a calculated one from the Alexandria database", "space_group": "I4/mmm", "cell": {"a": 8.335, "c": 3.925}, "sites": [["Ir", "8h", 0.3258, 0.3258, 0], ["Ir", "8i", 0.3362, 0, 0], ["In", "2a", 0, 0, 0]]}}, "notes_on_the_results": {"notes": ["No lower state came from starting with parallel or opposed spins."]}, "run_times": {"relaxation_and_ground_state": ["The learned potential PET-MAD, first guess at the structure, which DFT may not use (9 atoms): 14 s on 4 vCPUs (AMD EPYC).", "r²SCAN single point, 7 runs (9 atoms): from 11 s (320 k-points, light settings) to 25 s (320 k-points, spin-polarised, light settings) on 4 vCPUs (Intel Xeon), summing to 2.2 min.", "r²SCAN single point, 5 runs (spin-polarised, light settings): from 11 s (18 atoms, 160 k-points) to 18 s (9 atoms, 320 k-points) on 16 vCPUs (Intel Xeon), summing to 68 s.", "r²SCAN relaxation (9 atoms, 320 k-points, 5 steps): 22 s on 4 vCPUs (Intel Xeon).", "r²SCAN single point with band energies (9 atoms, 320 k-points, bands at 159 k-points): 35 s on 4 vCPUs (Intel Xeon).", "r²SCAN single point with density of states (9 atoms, 192 k-points, 1,536-point k-mesh for the density of states): 22 s on 4 vCPUs (Intel Xeon).", "r²SCAN+SOC single point with density of states (9 atoms, 192 k-points, 1,536-point k-mesh for the density of states): 40 s on 16 vCPUs (Intel Xeon).", "Together these used 44 vCPU-minutes."]}}